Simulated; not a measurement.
{"formula": "LiAlTe2", "space_group": "I-42d", "property": "point defect", "of": {"defect": "Ni on Li's site"}, "method": {"name": "DD-RSH-CAM supercell at one k-point, with the atoms held where r²SCAN+rVV10 left them after a search in PBEsol, and corrected for its size", "program": "VASP 6.6.1, with our DFT code for the band gap and the permittivities, and pydefect 0.10.1 for the correction", "known_error": "Only four levels of V to Ni in semiconductors were checked, which were 0.5 eV from measured ones on average and up to 1.2."}, "notes": ["Charges from +3 to −1 were calculated, in a supercell of 48 atoms whose images lie 11.6 Å apart. There, at one mean-value k-point, away from Γ, VASP relaxed 23 defect structures with PBEsol, and then, with r²SCAN+rVV10, the best at each charge that the defect held. A relaxation stops, often at its first step in the second functional, once it is predicted to gain under 4 meV more in the first or 8 meV in the second, and that gain is counted. One that runs out of steps may have up to 50 meV left. The size correction (after Kumagai and Oba) uses a static permittivity of 7.4 to 8.0 by axis.", "Where Ni has a partly filled d or f shell, its levels are less sure, since its structures and spins come from semilocal functionals, and a hybrid too can misplace such a shell.", "Only the nearest neighbours are listed, so longer bonds may be left out.", "The remaining notes are on the crystal's structure and ground state.", "The gap in r²SCAN+rVV10 is typically 20 to 30% too narrow, by our tests.", "With spin–orbit coupling a gap in r²SCAN+rVV10 is usually too narrow, so it needn't be nearer the real one than the gap without."], "caution": "Some of these results are doubtful; see the notes after them.", "structure": {"cell": {"a": 6.35, "c": 11.766}, "sites": [["Li", "4a", 0, 0, 0], ["Al", "4b", 0, 0, 0.5], ["Te", "8d", 0.2669, 0.25, 0.125]], "relaxed_in": "r²SCAN+rVV10", "starting_structure": "a measured one from the Crystallography Open Database"}, "values": {"host_band_gap_eV": 3.54, "stable_charges": [1, 0], "transition_levels": [{"charges": "+1/0", "above_valence_band_eV": 2.12, "below_conduction_band_eV": 1.42}]}, "ground_state": {"method": "r²SCAN+rVV10", "program": "our DFT code", "energy_above_hull_meV_per_atom": 0, "magnetic_order": "none"}, "notes_on_the_results": {"notes": ["VASP then ran DD-RSH-CAM on five of the defect's structures and on the perfect cell, with the atoms held. Those are the states that were stable in r²SCAN or might become so, with any other spin that lay lowest in PBEsol but that neither of the two could hold, and the hybrid hasn't tested any other charge. The valence-band top is the perfect cell's highest level, moved by r²SCAN's step from its k-point to the true top, and the gap of 3.5 eV is DD-RSH-CAM's by our DFT code. These values leave out spin–orbit coupling, which narrows the ground state's gap by 0.22 eV. DD-RSH-CAM's share of exact exchange falls from 100% at short range to 18% at long range, which is the inverse of the crystal's electronic permittivity, and is half way between at 0.4 Å.", "As the Fermi level rises through the gap, the defect's charge goes from +1 to 0. (+1/0) lies 2.12 eV above the valence-band top and 1.42 eV below the conduction-band bottom. No negative state was found to be stable in the gap.", "Counting from the valence-band top, the study from r²SCAN+rVV10's energies, in HSE06's gap of 3.1 eV, has (+1/0) at 0.91 eV; (0/−1) at 2.30 eV. That puts (+1/0) 2.17 eV and (0/−1) 0.78 eV below HSE06's conduction-band bottom.", "At a charge of +1, with two unpaired electrons and 97% of the atoms' spin on one Ni, it has 4 Te at 2.59 to 2.65 Å, where Li had 4 Te at 2.75 Å. At a charge of 0, with one unpaired electron and 99% of the atoms' spin on one Ni, it has 4 Te at 2.60 Å, where Li had 4 Te at 2.75 Å.", "In DD-RSH-CAM some of the charge is in a band at a charge of +3, so that state is left out.", "At a charge of +1, DD-RSH-CAM leaves a force of 0.8 eV/Å, net of any in the perfect cell, on an atom, so that state might gain up to some tenths of an eV by relaxing."]}, "run_times": {"this_property": ["Our DFT code, r²SCAN DFPT permittivity and Born charges with their ground state (8 atoms, 75 k-points, further k-points of its own for the field's response): 39 s on 4 vCPUs (Intel Xeon Platinum 8488C).", "Our DFT code, RPA@r²SCAN dielectric matrix at one q-point with its ground state (8 atoms, 4 k-points, 990 empty bands, 150 eV screening cutoff): 26 s on 16 vCPUs (AMD EPYC).", "Our DFT code, DD-RSH-CAM single point (8 atoms, 75 k-points): 28 s on 16 vCPUs (AMD EPYC).", "Our DFT code, DD-RSH-CAM's screened stand-in single point with band energies (8 atoms, 75 k-points, bands at 4 k-points): 70 s on 16 vCPUs (AMD EPYC).", "Our DFT code, r²SCAN single point, 2 runs (8 atoms): 8 s (36 k-points) and 10 s (200 k-points) on 4 vCPUs (AMD EPYC).", "Our DFT code, r²SCAN single point with band energies, 2 runs (8 atoms, 36 k-points): 7 s (bands at 10 k-points) and 14 s (bands at 49 k-points) on 4 vCPUs (AMD EPYC).", "Our DFT code, HSE06 single point with band energies (8 atoms, 75 k-points, bands at 4 k-points): 49 s on 16 vCPUs (AMD EPYC).", "Our DFT code, r²SCAN single point with band energies (8 atoms, 75 k-points, bands at 4 k-points): 7 s on 4 vCPUs (AMD EPYC).", "Our DFT code, r²SCAN DFPT Γ-point phonons, permittivity and Born charges with their ground state (8 atoms, 75 k-points, further k-points of its own for the field's response): 36 s on 16 vCPUs (AMD EPYC).", "pydefect, finite-size charge corrections, 30 runs: 2 to 3 s each on 4 vCPUs (AMD EPYC), summing to 84 s.", "Its runs, timed or not, include those on the perfect crystal, and the semilocal search for the defect's structures."]}}